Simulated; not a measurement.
{"formula": "Ta2FeB2", "space_group": "Cmmm", "property": "relaxed structure and formation energy", "method": {"name": "r²SCAN", "program": "dft", "known_error": "On magnetic metals in our tests, it missed measured formation enthalpies by 0.08 eV per atom and volumes by 2% on average. Its competing phases and elements may have used any of our builds. Put on one zero, their energies agreed within 0.13 meV per atom in nine of ten, but about one magnetic run in fifty ended in another state."}, "notes": ["A learned potential took the relaxation's first steps, and DFT finished it. No distortion of lower symmetry was looked for, except any that an order of spins or orbitals brings, so the crystal may be unstable against one.", "The values with spin–orbit coupling rest on a further run, with no atom moved and the spins started along c. All the others leave it out.", "The hull is built from a list of measured and predicted phases of these elements, in the same method. Most of those were relaxed by a learned potential and then loosely by DFT, which in a few left the potential's cell as it was.", "In our tests the cohesive energies of 22 transition metals missed by 0.4 eV per atom on average, and a compound carries its elements' errors in proportion.", "The states at the Fermi level are averaged over about 0.1 eV.", "The formation energy is relative to bcc Ta, ferromagnetic bcc Fe and α-rhombohedral B.", "r²SCAN puts the magnetic metals Cr, Fe and Co too low in energy beside many of their compounds, so one that has been made can seem unstable, most of all where that element is among its competing phases. In our tests, the formation energies of CoSb, Co₂P, Zr₂Co, HfCo₂, FeGe, FeSi and Cr₃Si lay about 0.1 to 0.2 eV per atom above measured ones, but those of Pt's alloys with Cr or Fe (CrPt₃, FePt, FePt₃ and Fe₃Pt) lay about as far below.", "r²SCAN can give a metal moments that are too large, or that the real one lacks, and can choose the wrong order."], "caution": "Some of these results are doubtful; see the notes after them.", "structure": {"cell": {"a": 3.072, "b": 11.373, "c": 3.242}, "sites": [["Ta", "4i", 0, 0.135, 0], ["Fe", "2c", 0.5, 0, 0.5], ["B", "4j", 0, 0.2921, 0.5]], "relaxed_in": "r²SCAN", "before_relaxation": {"source": "a calculated one from the Open Quantum Materials Database", "space_group": "Cmmm", "cell": {"a": 3.086, "b": 11.309, "c": 3.261}, "sites": [["Ta", "4i", 0, 0.1346, 0], ["Fe", "2c", 0.5, 0, 0.5], ["B", "4j", 0, 0.2932, 0.5]]}}, "values": {"formation_energy_eV_per_atom": -0.674, "energy_above_hull_meV_per_atom": 43, "cohesive_energy_eV_per_atom": 7.27, "band_gap_eV": 0.0, "states_at_fermi_level_per_eV_per_atom": 0.2, "unenhanced_sommerfeld_coefficient_mJ_per_K2_per_mol_of_atoms": 0.48, "density_g_per_cm3": 12.88, "volume_Å3_per_atom": 11.33, "magnetic_order": "antiferromagnetic", "kind_of_order_is_decided_in_this_method": false, "net_moment_μB_per_formula_unit": 0.0, "formation_energy_with_spin_orbit_eV_per_atom": -0.674, "band_gap_with_spin_orbit_eV": 0.0, "states_at_fermi_level_with_spin_orbit_per_eV_per_atom": 0.2, "dimensions_of_bonding": 3, "is_polar": false, "nearest_neighbours_Å": {"B–B": 1.81, "Fe–B": 2.36, "Ta–B": 2.38}, "neighbours": {"Ta": "6 B (4 at 2.38 and 2 at 2.41 Å), 4 Fe at 2.71 Å and 7 Ta (2 at 3.03, 3 at 3.07 and 2 at 3.24 Å)", "Fe": "2 B at 2.36 Å (180° apart), 8 Ta at 2.71 Å and 2 Fe at 3.07 Å", "B": "2 B at 1.81 Å (116° apart), 1 Fe at 2.36 Å and 6 Ta (4 at 2.38 and 2 at 2.41 Å)"}, "lowest_mixture_of_other_formulas": [{"formula": "TaB", "space_group": "Cmcm", "share_of_atoms": 0.8, "formation_energy_eV_per_atom": -0.884, "structure_is_from": "the Materials Project"}, {"formula": "Fe", "share_of_atoms": 0.2}], "energy_above_that_mixture_meV_per_atom": 34}, "notes_on_the_results": {"notes": ["The crystal lies 43 meV per atom above another structure of this formula, in space group P4/mbm. That structure has a formation energy of −0.717 eV per atom and 11.2 Å³ per atom, and is listed with 20 atoms in its primitive cell. On its own mesh of k-points, that structure's gap is zero in r²SCAN.", "The magnetic order is undecided, since the lowest states are too close to rank with confidence.", "Its electrons could fill whole bands, but these overlap the next by at least 0.74 eV."]}, "run_times": {"relaxation_and_ground_state": ["The learned potential PET-OMat, first guess at the structure, which DFT may not use (5 atoms): 8 s on 4 vCPUs (Intel Xeon).", "r²SCAN single point, 12 runs: from 6 s (5 atoms, 200 k-points, spin-polarised) to 30 s (5 atoms, 1,728 k-points, spin-polarised) on 4 vCPUs (Intel Xeon), summing to 3.7 min.", "r²SCAN single point, 9 runs (spin-polarised): from 6 s (10 atoms, 400 k-points, light settings) to 39 s (20 atoms, 240 k-points, light settings) on 16 vCPUs (Intel Xeon), summing to 2.4 min.", "r²SCAN relaxation, 3 runs (spin-polarised): from 8 s (5 atoms, 672 k-points, 6 steps) to 28 s (10 atoms, 350 k-points, 5 steps) on 16 vCPUs (Intel Xeon), summing to 49 s.", "r²SCAN single point with band energies (10 atoms, 864 k-points, bands at 514 k-points, spin-polarised): 29 s on 16 vCPUs (Intel Xeon).", "r²SCAN single point with density of states (10 atoms, 189 k-points, 1,512-point k-mesh for the density of states, spin-polarised): 10 s on 16 vCPUs (Intel Xeon).", "r²SCAN+SOC single point with density of states (10 atoms, 189 k-points, 1,512-point k-mesh for the density of states): 55 s on 16 vCPUs (Intel Xeon).", "Together these used 91 vCPU-minutes."]}}